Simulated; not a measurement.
{"formula": "SnP2S6", "space_group": "R3", "property": "Mössbauer parameters", "of": {"nucleus": "119Sn"}, "method": {"name": "r²SCAN+rVV10", "program": "dft", "known_error": "In our tests its isomer shifts missed 27 measured ones by 0.12 mm/s on average, and its splittings were typically a quarter off, and too large for tin(II)."}, "notes": ["The parameters are for atoms at rest. Velocities are for the γ ray of 23.87 keV. The splitting has the sign of eQVzz, for the excited level's tabulated quadrupole moment Q of −132 mb (Stone, IAEA, INDC(NDS)-0833, 2021).", "The isomer shift is against CaSnO₃ or SnO₂, from the density at the nucleus by a straight line that is fitted to the measured shifts of 27 sites. How well it ranks similar crystals hasn't been tested.", "Spin–orbit coupling is left out, which can move the gradients at and beside Sn. In our tests it moved some heavy elements' by next to nothing, and Bi's in Bi₂Se₃ by over half.", "The remaining notes are on the crystal's structure and ground state.", "The gap in r²SCAN+rVV10 is typically 20 to 30% too narrow, by our tests."], "values": {"sites": {"Sn": {"isomer_shift_mm_per_s": 1.28, "quadrupole_splitting_mm_per_s": 0.13, "Vzz_1e21_V_per_m2": -1.59, "asymmetry": 0, "Vzz_axis": "along c"}}}, "structure": {"cell": {"a": 6.017, "c": 19.484}, "sites": [["Sn", "3a", 0, 0, 0], ["P", "3a", 0, 0, 0.2757], ["P", "3a", 0, 0, 0.3896], ["S", "9b", 0.0122, 0.3393, 0.0845], ["S", "9b", 0.0132, 0.676, 0.9148]], "relaxed_in": "r²SCAN+rVV10", "starting_structure": "a calculated one from the Materials Project"}, "ground_state": {"method": "r²SCAN+rVV10", "program": "dft", "energy_above_hull_meV_per_atom": 0, "magnetic_order": "none"}, "notes_on_the_results": {"notes": ["By Löwdin's projections, Sn's valence shell holds 1.22 s and 1.96 p electrons, of which the p orbital along the axis of Vzz holds 0.66 electrons, and the two across it 0.65 each on average. These counts move charge from anions to cations, so they compare only between sites with like neighbours, and to about 0.03 electron. In our tests an imbalance of under 0.2 electron followed the gradient poorly. In a few test crystals an s electron was worth about +3.6 mm/s of shift, and a p electron −0.4."]}, "run_times": {"this_property": ["r²SCAN+rVV10 single point with electric field gradients (9 atoms, 200 k-points): 13 s on 4 vCPUs (AMD EPYC).", "r²SCAN+rVV10 single point (9 atoms, 200 k-points): 18 s on 4 vCPUs (AMD EPYC).", "Together these used 2.1 vCPU-minutes."]}}